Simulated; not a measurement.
{"material": "amorphous Ta₇₇Ga₁₄Si₉ oxide", "family": "optical oxide films and glasses", "design": {"base": "Ta", "second": "Si", "second_percent": 9, "third": "Ga", "third_percent": 14, "fourth": null, "fourth_percent": 0}, "nominal_atomic_percent": {"Ga": 4.22, "O": 69.83, "Si": 2.71, "Ta": 23.23}, "method": "The learned potential PET-MAD-S 1.6 cooled 6 melts of about 102 atoms (starting temperature 4000 to 4400 K) at 88 to 97 K/ps, with its pressure corrected to DFT's, to 45% of their starting temperature, and then to 300 K in a few ps. r²SCAN+rVV10 then relaxed each glass's atoms and volume at 0 K. Springs kept the hot anions from pairing. So fast a quench leaves more disorder than a real glass has, and the composition may really crystallise or unmix. VASP then calculated the cells in r²SCAN+rVV10 at one k-point, without spin. A cell counts as relaxed if no force is over 0.15 eV/Å. A learned potential proposes how the ions follow a strain or a field, and directions in which it slides are pinned. That can leave one cell's modulus a fifth too high. The moduli are Voigt's averages, an upper bound. Neighbours are counted within 1.32 times the cation's usual distance to its three nearest anions, and their means are over the cations. The mean bond length averages each kind of bond's median. The formation energy is from the elements' crystals and molecules, whose runs had their own cutoff and k-meshes, with no correction. The electrons' responses are plain r²SCAN's. The spectrum is of independent electrons on a finer mesh, with the empty bands raised by HSE06's shift. Tauc's line is fitted where α is 30,000 to 200,000 per cm, and no gap is given where it ends well below the cells' lowest transitions. The index is at 633 nm, from ε∞ in a finite field, with that spectrum's dispersion.", "check_against_measurements": {"summary": "Against measurements on dense films and bulk glasses of oxides and oxynitrides, this method's mean error, and its root-mean-square error in a change, were: density 1% low and 5% (45 cases); Young's modulus 18% low and 21% (29 cases); index 1% high and 3% (34 cases); dielectric constant κ 3% low and 37% (76 cases); Tauc gap 13% low and 23% (31 cases, and 1 with no value). Over amorphous materials of all sorts, they were 1% high and 2% for 50 bond lengths, and 1% high and 13% for 53 coordination numbers. No formation energy or thermal conductivity was compared.", "properties": {"density": {"bar": "met", "least_change_taken_as_resolved": "12%"}, "Young's modulus": {"bar": "missed, with an error in a change of 21% (23% among films), against a bar of 11% and 64% for predicting no change", "least_change_taken_as_resolved": "26%"}, "refractive index": {"bar": "missed, with an error in a change of 4.1% among films, against a bar of 3.5% and 19% for predicting no change", "least_change_taken_as_resolved": "7%"}, "dielectric constant κ": {"bar": "missed, with an error in a change of 37% (45% among films), against a bar of 15% and 90% for predicting no change", "least_change_taken_as_resolved": "57%"}, "Tauc gap": {"bar": "missed, with an error in a change of 23%, against a bar of 9% and 39% for predicting no change", "least_change_taken_as_resolved": "26%"}, "mean bond length": {"bar": "missed, with an error in a change of 2.7% among films, against a bar of 2% and 22% for predicting no change", "least_change_taken_as_resolved": "4%"}, "mean coordination number": {"bar": "missed, with an error in a change of 13% (15% among films), against a bar of 10% and 69% for predicting no change", "least_change_taken_as_resolved": "17%"}}}, "density_g_per_cm3": {"mean": 6.644, "standard_error": 0.099, "cells": 6}, "youngs_modulus_gpa": {"mean": 88.835, "standard_error": 3.504, "cells": 6}, "refractive_index": {"mean": 1.989, "standard_error": 0.011, "cells": 4}, "static_dielectric_constant": {"mean": 14.645, "standard_error": 0.475, "cells": 4}, "tauc_gap_ev": {"mean": 4.744, "standard_error": 0.078, "cells": 4}, "mean_coordination": {"mean": 5.303, "standard_error": 0.057, "cells": 6}, "mean_bond_length_angstrom": {"mean": 1.922, "standard_error": 0.007, "cells": 6}, "formation_energy_ev_per_atom": {"mean": -2.894, "standard_error": 0.006, "cells": 6}, "reuss_lower_bound_on_youngs_modulus_gpa": 81.007, "neighbours": {"Ga": {"O": {"number": 4.269, "median_distance_angstrom": 1.863}}, "O": {"Ga": {"number": 0.259, "median_distance_angstrom": 1.863}, "Si": {"number": 0.159, "median_distance_angstrom": 1.619}, "Ta": {"number": 1.874, "median_distance_angstrom": 1.956}}, "Si": {"O": {"number": 4.0, "median_distance_angstrom": 1.619}}, "Ta": {"O": {"number": 5.648, "median_distance_angstrom": 1.956}}}, "spectrum": {"note": "Near and below the gap it includes the defect states that so fast a quench leaves.", "photon_energy_ev": [3.7, 4.2, 4.7, 5.2, 5.7, 6.2, 6.7, 7.2, 7.7], "epsilon_2": [0.0, 0.0, 0.031, 0.462, 1.894, 3.633, 4.694, 4.949, 4.675]}, "notes_on_the_results": {"remarks": ["HSE06's highest filled and lowest empty levels at Γ, which may be a defect's, lie 4.73, 4.88, 4.44, 4.92 eV apart in the cells. It puts the six levels on each side of the gap 1.08 eV further apart, on average, than r²SCAN does.", "Tauc's line is fitted to the cells' mean r²SCAN spectrum of independent electrons, raised by that much, where α is 30,000 to 200,000 cm⁻¹. α first reaches 10,000 cm⁻¹ at 4.90 eV and 100,000 cm⁻¹ at 5.45 eV.", "The cells' own indices are 1.972, 1.970, 2.018, 1.996, and those cells' mean density is 6.649 g/cm³."]}, "run_times": ["melt and quench on the learned potential PET-MAD-S 1.6 (with VASP's single points, to correct its pressure), 6 runs (99 to 103 atoms): 8,475 to 10,107 s each on 4 vCPUs (AMD EPYC).", "r²SCAN+rVV10 relaxation in VASP, 6 runs (99 to 103 atoms): 929 to 3,738 s each on 16 vCPUs (AMD EPYC).", "r²SCAN response to a field in VASP, 4 runs (99 to 103 atoms): 1,992 to 4,101 s each on 16 vCPUs (AMD EPYC).", "r²SCAN+rVV10 force constants in VASP, 4 runs (99 to 103 atoms): 974 to 1,480 s each on 16 vCPUs (AMD EPYC, Intel Xeon).", "r²SCAN+rVV10 elastic constants in VASP, 6 runs (99 to 103 atoms): 1,611 to 2,507 s each on 16 vCPUs (AMD EPYC, Intel Xeon).", "HSE06 levels in VASP, 4 runs (99 to 103 atoms): 257 to 446 s each on 16 vCPUs (AMD EPYC).", "r²SCAN optical spectrum in VASP, 4 runs (99 to 103 atoms): 613 to 1,357 s each on 16 vCPUs (AMD EPYC, Intel Xeon).", "r²SCAN response to a field in VASP (again, by damped steps, as the Born charges had missed their sum rule) (103 atoms): 5,213 s on 16 vCPUs (AMD EPYC)."]}